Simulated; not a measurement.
{"formula": "Zn13Al16", "space_group": "I-43m", "property": "electric field gradients and quadrupole couplings", "method": {"name": "r²SCAN", "program": "dft", "known_error": "In our tests on 74 crystals, 83 quadrupole couplings of various elements lay typically 10% from the measured ones, and within 25% four times in five, though small ones can be far off."}, "notes": ["The gradients are for atoms at rest. Vzz is the tensor's principal value of largest size. A coupling is the size of eQVzz/h, for the isotope's tabulated quadrupole moment Q (Stone, IAEA, INDC(NDS)-0833, 2021). A site's number counts its element's sites in the structure's order."], "caution": "Some of these results are doubtful; see the notes after them.", "structure": {"cell": {"a": 9.732}, "sites": [["Zn", "2a", 0, 0, 0], ["Zn", "24g", 0.1357, 0.1357, 0.445], ["Al", "8c", 0.1693, 0.1693, 0.1693], ["Al", "24g", 0.0981, 0.0981, 0.7089]], "relaxed_in": "r²SCAN", "starting_structure": "a guess, made by putting other elements into another crystal's structure, and relaxing or resizing it with learned potentials"}, "values": {"sites": {"Zn1": {"Vzz_1e21_V_per_m2": 0.0}, "Zn2": {"Vzz_1e21_V_per_m2": -2.76, "asymmetry": 0.79, "isotope": "67Zn", "quadrupole_coupling_size_MHz": 8.15, "highest_NQR_line_MHz": 2.23}, "Al1": {"Vzz_1e21_V_per_m2": -0.39, "asymmetry": 0.0, "Vzz_axis": "along ⟨111⟩ (towards a neighbouring Zn)", "isotope": "27Al", "quadrupole_coupling_size_MHz": 1.39, "highest_NQR_line_MHz": 0.416}, "Al2": {"Vzz_1e21_V_per_m2": -1.02, "asymmetry": 0.82, "Vzz_axis": "at 38° to its shortest bond (to Zn)", "isotope": "27Al", "quadrupole_coupling_size_MHz": 3.6, "highest_NQR_line_MHz": 0.982}}}, "ground_state": {"method": "r²SCAN", "program": "dft", "energy_above_hull_meV_per_atom": 96, "magnetic_order": "none"}, "notes_on_the_results": {"notes": ["At Al2, a coarser mesh of k-points changes the gradient by 5%.", "By Löwdin's projections, Al1's p orbital along the axis of Vzz holds 0.80 electrons, and the two across it 0.74 each on average; Al2's p orbital along the axis of Vzz holds 0.93 electrons, and the two across it 0.88 each on average. These counts move charge from anions to cations, so they compare only between sites with like neighbours, and to about 0.03 electron. In our tests an imbalance of under 0.2 electron followed the gradient poorly.", "At Zn2, a coarser mesh of k-points may change the gradient by up to a quarter, or by 0.04 × 10²¹ V/m² where it is small.", "Where the asymmetry is near 1, Vzz's sign and axis say little."]}, "run_times": {"this_property": ["r²SCAN single point with electric field gradients (29 atoms, 6×6×6 k-mesh): 10 s on 16 vCPUs (AMD EPYC).", "r²SCAN single point with electric field gradients (29 atoms, 5×5×5 k-mesh): 25 s on 4 vCPUs (Intel Xeon).", "r²SCAN single point (29 atoms, 6×6×6 k-mesh): 50 s on 16 vCPUs (Intel Xeon).", "Together these used 18 vCPU-minutes."]}}